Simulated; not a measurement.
{"material": "amorphous Si₆₃Ge₂₆Nb₁₁ oxide", "nominal_atomic_percent": {"Ge": 8.51, "Nb": 3.6, "O": 67.27, "Si": 20.62}, "how_its_cells_were_made": "The learned potential PET-MAD-S 1.6 cooled 6 melts of about 100 atoms (starting temperature 4100 to 4400 K) at 89 to 96 K/ps, with its pressure corrected to DFT's, to 45% of their starting temperature, and then to 300 K in a few ps. VASP, in r²SCAN+rVV10 without spin, then relaxed each glass's atoms and volume at 0 K. Springs kept the hot anions from pairing. So fast a quench leaves more disorder than a real glass has, and the composition may really crystallise or unmix.", "cell": "Number 1 of 6. One cell's values scatter about the glass's.", "atoms_in_the_cell": {"Ge": 8, "Nb": 4, "O": 66, "Si": 20}, "structure": {"method": "A learned potential's quench, last relaxed in r²SCAN+rVV10 by our DFT code.", "cubic_cell_side_angstrom": 11.607, "positions_angstrom": {"Ge": [[10.23, 1.42, 0.72], [0.93, 2.52, 3.96], [9.64, 10.77, 2.88], [6.83, 2.03, 3.07], [3.79, 2.64, 10.4], [1.12, 7.78, 3.3], [11.46, 11.47, 5.47], [8.62, 8.72, 1.72]], "Nb": [[6.99, 5.49, 11.15], [1.12, 0.13, 10.84], [4.99, 9.16, 7.98], [1.56, 1.66, 7.99]], "O": [[9.1, 9.1, 7.01], [2.69, 5.61, 6.68], [11.58, 6.5, 3.08], [6.66, 9.22, 8.26], [1.47, 8.16, 0.28], [0.12, 5.46, 6.57], [4.28, 9.54, 9.73], [6.83, 3.62, 10.89], [0.55, 0.34, 9.08], [4.23, 0.5, 2.3], [6.74, 5.77, 1.21], [1.06, 10.32, 6.1], [2.67, 7.43, 2.57], [1.47, 3.66, 5.2], [8.75, 6.1, 10.6], [2.97, 6.48, 9.18], [3.41, 6.43, 0.24], [9.57, 4.06, 6.81], [8.22, 3.07, 3.18], [9.5, 2.07, 8.59], [9.51, 6.56, 7.45], [9.73, 5.93, 4.89], [10.11, 11.57, 6.58], [0.59, 1.27, 6.55], [3.33, 4.28, 10.54], [7.99, 10.05, 2.7], [5.4, 6.02, 10.2], [7.17, 0.76, 4.22], [9.51, 5.13, 2.38], [5.19, 2.58, 3.52], [5.64, 1.25, 6.39], [6.66, 1.3, 1.49], [8.86, 11.07, 8.75], [11.49, 8.28, 7.39], [3.62, 0.76, 4.83], [7.54, 11.07, 6.42], [5.33, 11.09, 0.08], [0.44, 0.85, 4.1], [11.06, 3.23, 3.29], [8.11, 2.05, 6.29], [9.63, 0.68, 10.9], [1.5, 3.55, 7.83], [2.4, 8.26, 7.28], [2.47, 2.39, 3.09], [4.45, 2.04, 0.26], [7.37, 3.55, 8.31], [7.3, 1.31, 9.74], [9.69, 0.78, 2.26], [9.08, 7.59, 2.94], [4.47, 10.5, 6.68], [3.23, 1.06, 7.41], [0.53, 9.12, 2.37], [10.64, 7.71, 0.23], [10.08, 9.77, 1.41], [2.34, 1.78, 9.98], [3.98, 8.92, 0.73], [0.37, 1.3, 0.52], [9.74, 3.06, 0.95], [8.11, 8.29, 0.11], [1.19, 7.93, 5.02], [2.79, 11.04, 11.27], [0.2, 10.22, 11.34], [10.46, 10.4, 4.33], [5.05, 2.56, 9.19], [9.75, 8.26, 9.44], [4.71, 7.33, 7.43]], "Si": [[1.44, 4.56, 6.53], [3.79, 5.82, 10.42], [5.18, 0.8, 1.01], [4.13, 10.09, 11.25], [9.64, 3.54, 2.51], [8.91, 10.68, 7.17], [3.86, 1.6, 3.45], [10.12, 5.51, 6.4], [6.62, 2.76, 9.52], [1.09, 8.74, 6.42], [2.86, 7.75, 0.97], [9.99, 6.31, 3.34], [7.11, 0.89, 5.82], [9.37, 7.58, 10.85], [4.24, 0.45, 6.29], [9.96, 8.05, 7.85], [8.65, 2.96, 7.5], [8.85, 0.87, 9.5], [3.16, 6.85, 7.61], [0.07, 8.91, 0.77]]}}, "density": {"method": "The volume that VASP's r²SCAN+rVV10 gave after the learned potential's quench.", "known_error": "It was 4% from the measured density (root mean square) in 45 oxide glasses and dense films.", "g_per_cm3": 2.73}, "thermal_conductivity": {"method": "Calculated by the harmonic theory of Allen and Feldman, in r²SCAN+rVV10 without spin, by our plane-wave PAW DFT code. That relaxed the cell's atoms again at its volume, to 0.003 eV/Å, and found its force constants by perturbation theory, at 500 eV and Γ. They were interpolated to 4×4×4 wavevectors, with the long-ranged forces of the Born charges. A mode's diffusivity sums its couplings to the others by the heat flux, and we gave that sum's delta function a Gaussian's standard deviation of 1.4 meV, which is four spacings of the lower half of the modes. The modes have Bose–Einstein statistics, and the structure is frozen at every temperature. Anharmonicity, the long free paths of sound waves, any electrons' heat and a film's interfaces are left out.", "known_error": "It usually reads low, and it failed its check on films. For about 55 bulk oxide glasses at room temperature, it gave a median 0.8 of the measured value, and 0.65 to 1.1 for eight in ten. About a quarter of those were measured as diffusivities, which we multiplied by our own heat capacities. For 19 oxide and nitride films the median was 0.8 too, but that range was 0.5 to 1.6, and it predicted the changes between one laboratory's films no better than assuming none. In–Zn and In–Ga–Zn oxides read 0.45 to 0.75, and no oxide of Hf or Zr could be checked. Other temperatures are nearly unchecked, and the cold values can be much lower still, as Si₃N₄'s was at 100 K.", "at_300_k_w_per_m_k": 0.636, "along_x_y_and_z_at_300_k_w_per_m_k": [0.56, 0.677, 0.67], "by_temperature_w_per_m_k": {"100 K": 0.374, "150 K": 0.48, "200 K": 0.549, "250 K": 0.598, "300 K": 0.636, "400 K": 0.69, "500 K": 0.725, "600 K": 0.748}}, "dielectric_response": {"method": "Perturbation theory in r²SCAN+rVV10 by our DFT code, on a shifted 2×2×2 mesh, with the ions' part from the harmonic modes at Γ. One soft mode can dominate that part in a cell.", "known_error": "These weren't themselves checked against measurements. In 356 oxide cells both constants were a median 2% above those of a method in VASP, whose static constant erred by about 25% against measured oxides. That one was 1.6 to 1.8 times too high for five of nine films with much La or Zr, and only 0.4 to 0.6 of the four highest measured constants, those of Nb₂O₅, SrTa₂O₆, LaLuO₃ and a bismuth borate.", "electronic_dielectric_constant": 2.38, "static_dielectric_constant": 4.62, "mean_born_charges_e": {"Ge": 3.26, "Nb": 4.22, "O": -1.67, "Si": 3.37}}, "run_times": ["r²SCAN+rVV10 relaxation, perturbation theory with a field and Allen–Feldman sums in our DFT code (98 atoms): 596 s on 16 vCPUs (AMD EPYC)."]}